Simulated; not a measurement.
{"formula": "ZnGa6Al", "space_group": "C2/m", "property": "plasma frequency and Fermi velocity", "method": {"name": "r²SCAN", "program": "The DFT code and BoltzTraP2 26.3.1", "known_error": "In our tests on 28 metals, its plasma frequencies missed the measured ones by 13% in the median and were mostly too high, most of all in the magnets Fe and FeSn, at 1.7 and 2.6 times the measured."}, "notes": ["The sums over the Fermi surface are at 300 K, without spin–orbit coupling. The plasma frequency is Drude's, unscreened. All electrons are taken to have one mean free path λ, which isn't calculated. Correlations that make electrons heavier are left out."], "caution": "Some of these results are doubtful; see the notes after them.", "structure": {"cell": {"a": 7.202, "b": 10.441, "c": 5.405, "beta": 135.22}, "sites": [["Zn", "2a", 0, 0, 0], ["Ga", "4i", 0.4972, 0, 0.248], ["Ga", "8j", 0, 0.2205, 0.7519], ["Al", "2c", 0, 0, 0.5]], "relaxed_in": "r²SCAN", "starting_structure": "a calculated one from the Alexandria database"}, "values": {"plasma_frequency_eV": 8.84, "rms_fermi_velocity_1e5_m_per_s": 12.6, "resistivity_times_mean_free_path_1e-16_ohm_m2": 8.46, "lowest_plasma_frequency_eV": 6.88, "highest_plasma_frequency_eV": 10.0, "resistivity_times_mean_free_path_along_best_axis_1e-16_ohm_m2": 6.9, "resistivity_times_mean_free_path_along_worst_axis_1e-16_ohm_m2": 12.3}, "ground_state": {"method": "r²SCAN", "program": "dft", "energy_above_hull_meV_per_atom": 94, "magnetic_order": "none"}, "notes_on_the_results": {"notes": ["The plasma frequency is 10.00 eV at 13° from a, 9.34 at 13° from the normal to the ab plane and 6.88 along b, with a root mean square of 8.84. On their own k-mesh, these sums have 0.34 states per eV and atom at the Fermi level.", "The resistivity times λ is 6.90 × 10⁻¹⁶ Ω m² at 9° from a, 7.77 at 9° from the normal to the ab plane and 12.3 along b, with a harmonic mean of 8.46.", "A check of the slopes at some points suggests that the interpolation makes the plasma frequency about 3% too low."]}, "run_times": {"this_property": ["r²SCAN single point with band energies, 13 runs (8 atoms, 300 k-points): from 8 s (bands at 151 k-points) to 70 s (bands at 2,141 k-points) on 16 vCPUs, summing to 5.7 min.", "BoltzTraP2, band interpolation and Boltzmann transport, 4 runs (8 atoms): from 10 s (6 bands, 151 irreducible k-points) to 48 s (7 bands, 2,917 irreducible k-points) on 4 vCPUs (AMD EPYC), summing to 83 s.", "BoltzTraP2, band interpolation and Boltzmann transport (8 atoms, 7 bands, 8,564 irreducible k-points): 3.6 min on 32 vCPUs (AMD EPYC).", "Together these used 3.6 vCPU-hours."]}}